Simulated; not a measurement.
{"formula": "ScIrSn2", "space_group": "Cmcm", "property": "relaxed structure and formation energy", "method": {"name": "r²SCAN", "program": "dft", "known_error": "On alloys and other crystals with few anions or none in our tests, it missed measured formation enthalpies by 0.05 eV per atom and volumes by 1.5% on average. Its competing phases and elements may have used any of our builds. Put on one zero, their energies agreed within 0.13 meV per atom in nine of ten, but about one magnetic run in fifty ended in another state."}, "notes": ["A learned potential took the relaxation's first steps, and DFT finished it. No distortion of lower symmetry was looked for, except any that an order of spins or orbitals brings, so the crystal may be unstable against one.", "The values with spin–orbit coupling rest on a further run, with no atom moved. All the others leave it out.", "The hull is built from a list of measured and predicted phases of these elements, in the same method. Most of those were relaxed by a learned potential and then loosely by DFT, which in a few left the potential's cell as it was.", "In our tests the cohesive energies of 22 transition metals missed by 0.4 eV per atom on average, and a compound carries its elements' errors in proportion.", "The states at the Fermi level are averaged over about 0.1 eV.", "The formation energy is relative to hcp Sc (ferromagnetic in r²SCAN, unlike the real metal; the moments lower that metal by about 40 meV per Sc atom), fcc Ir and grey Sn.", "Our list of phases has no other structure of this formula, so none was compared.", "r²SCAN puts grey tin, the reference for Sn, about 0.1 eV per atom too far below white tin, the metal (against the real difference in Mehl et al., arXiv:2010.07168). So a metal's formation energy can be about 0.1 eV too high for each Sn atom, as our fit to measured intermetallics also finds, with a wide scatter. That changes its energy above the hull only where elemental Sn is a competing phase."], "values": {"formation_energy_eV_per_atom": -0.562, "energy_above_hull_meV_per_atom": 84, "cohesive_energy_eV_per_atom": 4.98, "band_gap_eV": 0.0, "states_at_fermi_level_per_eV_per_atom": 0.39, "unenhanced_sommerfeld_coefficient_mJ_per_K2_per_mol_of_atoms": 0.93, "density_g_per_cm3": 9.65, "volume_Å3_per_atom": 20.42, "magnetic_order": "none", "formation_energy_with_spin_orbit_eV_per_atom": -0.552, "band_gap_with_spin_orbit_eV": 0.0, "states_at_fermi_level_with_spin_orbit_per_eV_per_atom": 0.39, "dimensions_of_bonding": 3, "is_polar": false, "nearest_neighbours_Å": {"Ir–Sn": 2.71, "Sc–Ir": 2.92}, "neighbours": {"Sc": "3 Ir (1 at 2.92 and 2 at 3.02 Å) and 10 Sn (4 at 3.14 and 6 at 3.37 Å)", "Ir": "6 Sn (2 at 2.71 and 4 at 2.74 Å) and 3 Sc (1 at 2.92 and 2 at 3.02 Å)", "Sn": "3 Ir (1 at 2.71 and 2 at 2.74 Å), 4 Sn (1 at 2.88, 1 at 3.14 and 2 at 3.19 Å) and 5 Sc (2 at 3.14 and 3 at 3.37 Å)"}, "lowest_mixture_of_other_formulas": [{"formula": "ScIrSn", "space_group": "P-62m", "share_of_atoms": 0.75, "formation_energy_eV_per_atom": -0.862, "structure_is_by_analogy": true}, {"formula": "Sn", "share_of_atoms": 0.25}], "energy_above_that_mixture_meV_per_atom": 84}, "structure": {"cell": {"a": 4.183, "b": 10.216, "c": 7.643}, "sites": [["Sc", "4c", 0, 0.0712, 0.25], ["Ir", "4c", 0, 0.785, 0.25], ["Sn", "8f", 0, 0.3632, 0.0445]], "relaxed_in": "r²SCAN", "before_relaxation": {"source": "a guess, made by putting other elements into a known structure and scaling its cell", "space_group": "Cmcm", "cell": {"a": 4.324, "b": 10.705, "c": 7.138}, "sites": [["Sc", "4c", 0, 0.072, 0.25], ["Ir", "4c", 0, 0.8015, 0.25], ["Sn", "8f", 0, 0.3602, 0.0411]]}}, "notes_on_the_results": {"notes": ["No lower state came from starting with parallel or opposed spins."]}, "run_times": {"relaxation_and_ground_state": ["The learned potential PET-MAD, first guess at the structure, which DFT may not use (8 atoms): 16 s on 4 vCPUs (Intel Xeon).", "r²SCAN single point, 8 runs (8 atoms): from 7 s (240 k-points, light settings) to 28 s (240 k-points, spin-polarised, light settings) on 4 vCPUs, summing to 2.3 min.", "r²SCAN single point, 4 runs (16 atoms, spin-polarised, light settings): from 13 s (120 k-points) to 18 s (150 k-points) on 16 vCPUs (AMD EPYC), summing to 59 s.", "r²SCAN relaxation, 2 runs (8 atoms): 11 s (240 k-points, 7 steps) and 12 s (540 k-points, 4 steps) on 16 vCPUs (AMD EPYC).", "r²SCAN single point with band energies (8 atoms, 288 k-points, bands at 244 k-points): 12 s on 16 vCPUs (AMD EPYC).", "r²SCAN single point with density of states (8 atoms, 108 k-points, 864-point k-mesh for the density of states): 20 s on 4 vCPUs (AMD EPYC).", "r²SCAN+SOC single point with density of states (8 atoms, 108 k-points, 864-point k-mesh for the density of states): 25 s on 16 vCPUs (AMD EPYC).", "Together these used 43 vCPU-minutes."]}}